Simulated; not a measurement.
{"formula": "Cs3KZn2F9", "space_group": "P-3m1", "property": "magnetocrystalline anisotropy and orbital moments", "method": {"name": "r²SCAN with spin–orbit coupling, by second variation with a local stand-in for r²SCAN's exchange–correlation kernel in the spins' response", "program": "dft", "known_error": "On 20 ferromagnetic metals in our tests, given their measured structures and orders, it had the measured easy direction for 15 and the anisotropy constant within a factor of two for 10, but another order can reverse its sign."}, "notes": ["These values belong to the calculated collinear order, which may well not be the real one, and another order would have others.", "The finest k-mesh has 1,152 points, with 143 empty bands and a smearing of 0.1 eV.", "An element's sites are numbered as they come in the structure.", "The remaining notes are on the crystal's structure and ground state.", "Without a U, r²SCAN can turn an insulating oxide or halide with moments into a metal.", "r²SCAN can give a metal moments that are too large, or that the real one lacks, and can choose the wrong order."], "caution": "The crystal's structure or ground state is in some doubt; see the notes after the results.", "structure": {"cell": {"a": 6.17, "c": 7.712}, "sites": [["Cs", "1a", 0, 0, 0], ["Cs", "2d", "1/3", "2/3", 0.3409], ["K", "1b", 0, 0, 0.5], ["Zn", "2d", "1/3", "2/3", 0.8528], ["F", "3e", 0.5, 0, 0], ["F", "6i", 0.1854, 0.8146, 0.7067]], "relaxed_in": "r²SCAN", "starting_structure": "a calculated one from the Alexandria database"}, "values": {"anisotropy_constant_MJ_per_m3": null}, "ground_state": {"method": "r²SCAN", "program": "dft", "energy_above_hull_meV_per_atom": 19, "magnetic_order": "ferromagnetic", "kind_of_order_is_decided_in_this_method": false}, "notes_on_the_results": {"notes": ["None of the figures below is given as a value, since it is an oxide or a halide that comes out as a metal, which is often false and then spoils the anisotropy.", "Spin–orbit coupling is added to the collinear state by second variation. In r²SCAN the spin moments within atomic spheres are Zn 0.15, F1 0.09, F2 0.08 μB.", "The easy axis comes out as c. Spins at right angles to it, along a, cost 0.0023 meV per magnetic atom more, so K = 0.0029 MJ/m³, to within about 0.0003 from the k-points and their smearing.", "Orbital moments within atomic spheres, in second variation, with the spins along c and then along a, and positive where parallel to the atom's spin: Zn 0.013 and 0.012 μB.", "The remaining notes are on the crystal's structure and ground state.", "The magnetic order is undecided, since a rougher run with opposed spins, which are slight within the atomic spheres, ended near or below parallel spins and wasn't followed up.", "The ground state's Fermi level lies about 0.1 eV below a gap of about 5.8 eV, with 1 hole between them for every 15 atoms."]}, "run_times": {"this_property": ["r²SCAN single point with force-theorem magnetic anisotropy, 2 runs (15 atoms, 144 k-points, spin-polarised): 38 s and 3.3 min (1,152-point k-mesh for the non-self-consistent bands) on 16 vCPUs (Intel Xeon).", "pymatgen, Ewald sums of magnetic dipoles: 2 s on 4 vCPUs (Intel Xeon).", "Together these used 63 vCPU-minutes."]}}